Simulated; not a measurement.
{"formula": "Ba2GaAlTe5", "space_group": "Cmc2_1", "property": "spontaneous polarisation and its reversal", "method": {"name": "r²SCAN+rVV10, with a search for a non-polar structure from which the Berry phase could be followed, at 0 K", "program": "The DFT code, with our own scripts for that search", "known_error": "In our tests on eight crystals a second program repeated the reference's energy within about 4 meV per atom, but those references all had sound paths to their crystals, and lay less than 200 meV per atom above them."}, "notes": ["The reference was relaxed with its symmetry held, and is given with its own axes, origin and order of sites.", "The search went on to far references, which take a large shear, or a shift of over 1.2 Å for some atom or 0.56 Å as a root mean square.", "Of two far references that were found, DFT was given only the one that a learned potential, PET-OMat, chose after relaxing each itself. No value here is the potential's.", "References were sought only in the crystal's primitive cell. An antipolar order that needs a larger cell wasn't tried, and could lie far lower, even below the crystal.", "The values leave out spin–orbit coupling.", "The remaining notes are on the crystal's structure and ground state.", "Without spin–orbit coupling, a narrow gap in r²SCAN+rVV10 of a compound of Sb, Te, Hg or Tl can be too wide as well as too narrow.", "With spin–orbit coupling a gap in r²SCAN+rVV10 is usually too narrow, so it needn't be nearer the real one than the gap without."], "caution": "Some of these results are doubtful; see the notes after them.", "values": {"spontaneous_polarisation_μC_per_cm2": null, "switching_barrier_upper_bound_meV_per_atom": null, "polar_well_depth_upper_bound_meV_per_atom": null, "ideal_switching_field_upper_bound_MV_per_cm": null, "reference_energy_above_the_crystal_meV_per_atom": 108, "reference_structure": {"space_group": "Cmcm", "cell": {"a": 4.433, "b": 21.103, "c": 13.007}, "sites": [["Ba", "8f", 0, 0.3872, 0.0477], ["Ga", "4c", 0, 0.1124, 0.25], ["Al", "4c", 0, 0.7401, 0.25], ["Te", "4a", 0, 0, 0], ["Te", "4c", 0, 0.545, 0.25], ["Te", "4c", 0, 0.8616, 0.25], ["Te", "8f", 0, 0.2078, 0.1101]]}}, "structure": {"cell": {"a": 4.262, "b": 20.997, "c": 13.635}, "sites": [["Ba", "4a", 0, 0.1175, 0], ["Ba", "4a", 0, 0.1227, 0.389], ["Ga", "4a", 0, 0.4354, 0.2368], ["Al", "4a", 0, 0.2284, 0.6645], ["Te", "4a", 0, 0.0405, 0.628], ["Te", "4a", 0, 0.2831, 0.0305], ["Te", "4a", 0, 0.3129, 0.2971], ["Te", "4a", 0, 0.3511, 0.6939], ["Te", "4a", 0, 0.4947, 0.4033]], "relaxed_in": "r²SCAN+rVV10", "starting_structure": "a calculated one from the Alexandria database"}, "ground_state": {"method": "r²SCAN+rVV10", "program": "dft", "energy_above_hull_meV_per_atom": 76, "magnetic_order": "none"}, "notes_on_the_results": {"notes": ["No polarisation or barrier is given. The reference is a non-polar structure halfway to the reversed crystal, but it has no gap, or one under 0.15 eV, in r²SCAN+rVV10 (whose gaps are usually too narrow). Each atom is taken straight to a nearby place of its kind in the reversed copy, so routes on which a group turns far, and most on which layers slide, aren't tried.", "With no path to it, a reference this high says little of how firmly the crystal is polar, and no depth is given for the polar well.", "A far one, in space group C2/c, lies 261 meV per atom above the crystal. It gives no polarisation, since it has no gap, or one under 0.15 eV, in r²SCAN+rVV10 (whose gaps are usually too narrow)."]}, "run_times": {"this_property": ["r²SCAN+rVV10 relaxation, 5 runs (18 atoms): from 25 s (40 k-points, 12 steps) to 75 s (81 k-points, 9 steps) on 16 vCPUs, summing to 4.0 min.", "r²SCAN+rVV10 single point, 2 runs (18 atoms, 160 k-points): 15 to 35 s each on 16 vCPUs.", "The learned potential PET-OMat, screening of polarisation-switching paths (18 atoms, 2 paths): 17 s on 4 vCPUs (AMD EPYC).", "Together these used 79 vCPU-minutes."]}}